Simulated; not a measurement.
{"title": "A matched pair for the selective deposition of Mo: MoOCl₄, with EtOH as the inhibitor, on TiN(100) and on SiO₂", "precursor": "MoOCl₄ [tetrachlorooxomolybdenum]", "inhibitor": "EtOH [ethanol]", "co-reactant": "H₂ [hydrogen]", "series": ["Selective deposition: each precursor, after EtOH [ethanol], on two surfaces. The first is bare TiN(100), and the second is amorphous SiO₂ with 4.1 OH per nm²", "Selective deposition: MoOCl₄ [tetrachlorooxomolybdenum], after each inhibitor, on two surfaces. The first is bare TiN(100), and the second is amorphous SiO₂ with 4.1 OH per nm²"], "method": "Plane-wave PAW DFT, on periodic slabs. Learned potentials quenched any glass and proposed the poses and paths, and r²SCAN+rVV10 refined the lowest, so it gives the structures, bond lengths and charges. The other functionals' energies are single points on those structures, with hybrids only where the slab has a gap. A lower pose or path may exist, and only a few sorts of first reaction were searched. On a layer those were up to three sorts at what is left of the surface, and one attack on the inhibitor.", "known_errors": "Such calculations failed our test of whether they predict a measured selectivity. A kinetic rule, which we fixed beforehand, turned their energies into a call of growth on one surface, on the other, or with no selectivity. It was right for 22 of 50 published cases (44%), where always saying “no selectivity” is right for 25. Of the 25 selective cases it got 6 and had 3 backwards, and it called 9 of the other 25 selective. Where all the functionals agreed it was right for 19 of 38. On 24 further cases it got 11, as does that same guess. This tests the slabs, the energies and that rule together, and says nothing of any one energy's accuracy. The simpler comparisons of rates that are given here weren't tested themselves, and neither they nor the methods' agreement should be read as a forecast of whether or where a film grows. Each surface is one small, ideal patch, which is taken to stay as it is. A rate is that of the most reactive site that was found, however scarce, so a face with few such sites can seem as reactive as one with many. Steps, grain boundaries, dirt, later reactions, the precursor's decomposition in the gas and the growth of nuclei are left out, so a ratio of first steps' rates isn't a film's selectivity. This method's transition states missed our check against measurements: r²SCAN+rVV10 put 18 of 19, mostly of small molecules on silicon and metals, lower against the gas than experiments do, and was off by 0.38 eV on average (76% of their mean size, or 3.7 decades in a rate at 250 °C), and rev-vdW-DF2 by 0.30 eV (59%). A second check judged r²SCAN+rVV10's mean errors by pass marks that we fixed beforehand. Its measurements are mostly of small molecules, and its desorptions mostly of weakly bound ones, near 200 K. The 55 free-energy barriers to desorption from metals were 22% off, mostly too high, which passes, but is no better than guessing one value for all (rev-vdW-DF2 was 30% off, mostly too low, and misses). Without Au and Ag r²SCAN+rVV10's error is 32%, which would miss. The 31 on bare oxides and graphite were 18% off, which passes (rev-vdW-DF2 was 29% off, and misses). The 20 prefactors of desorption were 1.5 decades off, mostly too high, which only just passes, but is no better than guessing one value for all. The 16 free-energy barriers to a first reaction on metals were 26% off, mostly too low, which misses (rev-vdW-DF2 was 26% off, mostly too low, and misses). The 14 free-energy barriers to a layer's decomposition on metals were 51% off, mostly too high, which misses, and is no better than guessing one value for all (rev-vdW-DF2 was 50% off, and misses). The worst was four times too high, in a perfect layer that left its fragments no free site, and 3 more layers gave no value. The 10 chances that a precursor reacts at a collision were 4.2 decades off, too high in 8, which misses, and is no better than guessing one value for all (rev-vdW-DF2 was 4.0 decades off, too high in 8, and misses). About half of those references are our estimates from the dose that saturates a face, whereas the calculation is for its best site. The 12 chances that H₂ or CH₄ reacts at a collision with a metal were 1.6 decades off, too high in 12, which passes (rev-vdW-DF2 was 1.0 decades off, too high in 10, and passes). The 43 full layers' densities were 27% off, which misses. On metals the outcome was right for 42 of 43 molecules that react on heating, and 18 of 27 that leave whole, which misses. Another 5 of its slowest cases hadn't ended. No rate was checked for a precursor of Mo, Ru or Hf, on a native oxide, or for any precursor on a layer. The SiO₂ slab isn't in its lowest form. The values here count from the slab as it was prepared, unless they say otherwise.", "definitions": "Energies are electronic ones, in eV, with no zero-point term. A binding energy, a top and a reaction energy count from the surface and the molecule apart, and are negative where they lie lower. A reaction's top is its highest saddle, or what stands in for one, and its products may lie higher still. Its barrier is that top above the whole molecule's bound state, as it's given. No barrier was searched between that state and the gas or a path's start, so the desorption barrier is taken as the binding's size. A reaction's values are those of the site where its path was followed, and its product may lie lower at another. A table of the fastest reaction's rates takes each method's own fastest at each temperature. But on a layer each reaction's way in from the gas was followed too, and gives the top where it's the harder step. A layer's loss counts from the intact layer, with any co-reactant apart. It's that of one of the better-held molecules, so a weaker one may go sooner, and the last ones later. A method that has no value for it is given r²SCAN+rVV10's in the fates. Those and the uptakes are a freshly dosed layer's, before any co-reactant. A star marks what is bound to the surface, and ·H a molecule or ligand that has taken up a hydrogen.", "rates": {"about": "Rates are by transition-state theory, from each named method's energies on r²SCAN+rVV10's structures, with a value for each temperature. The spread is the range of the methods' logarithms. rev-vdW-DF2 and optB88-vdW are close kin, so their agreement shows little. Gases are ideal, with their translation, rigid rotation, symmetry number and spin. Calculated vibrations are r²SCAN+rVV10's harmonic ones, of the whole molecule and of the surface's light atoms that it engages. A small imaginary one counts as real, and any under 50 cm⁻¹ is raised to that. Vibrations from the clean face are r²SCAN+rVV10's harmonic ones for the same sort of state without the inhibitor, so they leave out any entropy that crowding takes. Estimated vibrations come from a rule of ours, which turns a gas's rigid motions into soft vibrations and is fitted to calculated ones, so their prefactors are only typical ones. On 919 calculated states, most of them outside that fit, it misses the free energy's thermal part by 12% on average (about 13-fold in a rate at 280 °C), and by far more with bulky ligands, so it's shifted to match a like calculated state where there is one. Every site is taken to cover 0.2 nm², to match the calculated one, to ignore its neighbours and to trap each molecule that strikes it while it's empty. Desorption follows from that by detailed balance. “At once” marks a constant over kT/h, about 10¹³ s⁻¹, where this theory fails and no spread is given. A reaction's rate is how fast an unreacted site is converted for good, if that were its only reaction. A product can fall back until its by-product leaves, or until a further step uses it up, which is assumed to take a second. Only the time that a site spends unreacted is counted, so a rate can exceed that step's. A layer's group that leaves as a molecule counts as lost only once it's in the gas. An H atom that splits off an arriving molecule on a metal is assumed not to return. The rate includes the wait for a molecule, so it can't exceed the collisions, and methods that all reach that limit may still differ on the barrier. Tunnelling, other conformers and a weakly bound molecule's free gliding are left out, so the spread isn't the whole error. These are single steps on an ideal face, and not rates of growth.", "celsius": [250, 400, 550], "pressures_Pa": {"precursor": 10, "inhibitor": 100, "co-reactant": 100}}, "surfaces": {"TiN(100)": {"is": "bare TiN(100)", "work_function_eV": {"r²SCAN+rVV10": 2.79}}, "SiO₂": {"is": "amorphous SiO₂ with 4.1 OH per nm²", "note": "This is one patch of 1.5 nm² of one glass, whose sites differ from each other and from other patches'. It has strained small rings, and hollows about 5 Å deep.", "slab's_band_edges_from_the_vacuum_eV": {"r²SCAN+rVV10": {"highest_filled": -8.15, "lowest_empty": -1.93}, "HSE06-D3(BJ)": {"highest_filled": -9.09, "lowest_empty": -1.75}}}}, "precursor_on_the_clean_surfaces": {"TiN(100)": {"cell": "1.16 nm², 104 atoms before the gas, 3×3 k-points and 540 eV", "doubts": ["Some of these results are doubtful; see the notes after them."], "whole_molecule": {"held_by": "1 bond between its O and the face's Ti, 3 bonds between its Cl and the face's Ti and 1 bond between its Mo and the face's N", "shortest_distances_Å": {"its O to the face's Ti": 1.75, "its Cl to the face's Ti": 2.41, "its Mo to the face's N": 2.2}, "its_most_stretched_bond": "Mo–O, by 22%", "bader_charge_of_the_bound_molecule_e": -1.71, "binding_energy_eV": {"r²SCAN+rVV10": -6.12, "rev-vdW-DF2": -5.04, "optB88-vdW": -5.32, "spread": "1.08 eV (18%)"}, "vibrations": "calculated", "desorption": {"log10_prefactor_per_second_at_400_C": 18.3, "log10_rate_constant_per_second": {"r²SCAN+rVV10": [-39.4, -26.5, -18.4], "rev-vdW-DF2": [-29.1, -18.5, -11.8], "optB88-vdW": [-31.7, -20.5, -13.5], "spread": [10.3, 8.0, 6.6]}}}, "fastest_reaction_by_r²SCAN+rVV10_at_400_C": {"equation": "MoOCl₄ → MoOCl₃* + Cl*", "doubts": ["Some of these results are doubtful; see the notes after them."], "sort": "scission of its Mo–Cl bond", "lengths_at_its_top_Å": {"Mo–Cl, parting": 3.35}, "bader_charge_of_the_gas's_atoms_at_its_end_e": -2.06, "barrier_eV": {"r²SCAN+rVV10": 0.66, "rev-vdW-DF2": 0.57, "optB88-vdW": 0.55, "spread": "0.11 eV (17%)"}, "top_eV": {"r²SCAN+rVV10": -5.46, "rev-vdW-DF2": -4.47, "optB88-vdW": -4.76, "spread": "0.99 eV (18%)"}, "reaction_energy_eV": {"r²SCAN+rVV10": -6.42, "rev-vdW-DF2": -5.38, "optB88-vdW": -5.67, "spread": "1.04 eV (16%)"}, "vibrations": "calculated", "log10_prefactor_per_second_at_400_C": 12.6, "notes_on_the_results": {"doubts": ["By r²SCAN+rVV10 at 400 °C its product mostly falls back, so its rate rests on the assumed further step, and would be higher if that is quicker."]}}, "log10_rate_of_the_fastest_reaction_per_site_per_second": {"r²SCAN+rVV10": [2.8, 2.1, 1.7], "rev-vdW-DF2": [3.1, 2.4, 2.0], "optB88-vdW": [3.2, 2.5, 2.1], "spread": [0.4, 0.4, 0.4]}, "notes_on_the_results": {"doubts": ["The bound molecule has a bond far longer than in the gas (Mo–O, by 22%), so it's only loosely called whole."]}}, "SiO₂": {"cell": "1.45 nm², 101 atoms before the gas, 1×1 k-points and 540 eV", "whole_molecule": {"held_by": "1 bond between its Mo and the face's O and 1 hydrogen bond between its Cl and the face's H", "shortest_distances_Å": {"its Mo to the face's O": 2.42, "its Cl to the face's H": 2.36}, "its_most_stretched_bond": "Mo–Cl, by 4%", "bader_charge_of_the_bound_molecule_e": -0.02, "binding_energy_eV": {"r²SCAN+rVV10": -0.96, "rev-vdW-DF2": -0.78, "optB88-vdW": -0.95, "HSE06-D3(BJ)": -0.97, "ωB97M-V": -0.99, "spread": "0.21 eV (22%)"}, "vibrations": "calculated", "desorption": {"log10_prefactor_per_second_at_400_C": 17.2, "log10_rate_constant_per_second": {"r²SCAN+rVV10": [9.2, 11.0, 12.1], "rev-vdW-DF2": [10.9, 12.3, 13.2], "optB88-vdW": [9.3, 11.0, 12.1], "HSE06-D3(BJ)": [9.0, 10.9, 12.0], "ωB97M-V": [8.9, 10.7, 11.9], "spread": [2.0, 1.6, 1.3]}}}, "fastest_reaction_by_r²SCAN+rVV10_at_400_C": {"equation": "O–H* + MoOCl₄ → O–MoOCl₃* + HCl", "doubts": ["Some of these results are doubtful; see the notes after them."], "sort": "exchange of its Cl with the face's O–H", "lengths_at_its_top_Å": {"O–Mo, forming": 3.18}, "barrier_eV": {"r²SCAN+rVV10": 0.66, "rev-vdW-DF2": 0.58, "optB88-vdW": 0.61, "HSE06-D3(BJ)": 0.63, "ωB97M-V": 0.68, "spread": "0.10 eV (15%)"}, "top_eV": {"r²SCAN+rVV10": -0.3, "rev-vdW-DF2": -0.2, "optB88-vdW": -0.33, "HSE06-D3(BJ)": -0.34, "ωB97M-V": -0.31, "spread": "0.14 eV (47%)"}, "reaction_energy_with_the_by_product_in_the_gas_eV": {"r²SCAN+rVV10": 0.03, "rev-vdW-DF2": 0.08, "optB88-vdW": -0.03, "HSE06-D3(BJ)": -0.04, "ωB97M-V": -0.06, "spread": "0.14 eV"}, "the_same_with_the_product_settled_to_a_lower_form_which_the_rates_do_not_use_eV": {"r²SCAN+rVV10": -0.5, "rev-vdW-DF2": -0.35, "optB88-vdW": -0.5, "HSE06-D3(BJ)": -0.54, "ωB97M-V": -0.63, "spread": "0.28 eV (56%)"}, "desorption_barrier_of_the_by_product_eV": {"r²SCAN+rVV10": 0.5, "rev-vdW-DF2": 0.4, "optB88-vdW": 0.44, "HSE06-D3(BJ)": 0.42, "ωB97M-V": 0.36, "spread": "0.14 eV (28%)"}, "vibrations": "calculated", "log10_prefactor_per_second_at_400_C": 13.0, "notes_on_the_results": {"doubts": ["Its top is that of an earlier step, on the one way that DFT traced back from its path's start, and another way might be lower."]}}, "log10_rate_of_the_fastest_reaction_per_site_per_second": {"r²SCAN+rVV10": [1.4, 1.0, 0.8], "rev-vdW-DF2": [0.5, 0.3, 0.2], "optB88-vdW": [1.8, 1.3, 1.0], "HSE06-D3(BJ)": [1.9, 1.4, 1.1], "ωB97M-V": [1.6, 1.1, 0.9], "spread": [1.4, 1.1, 0.9]}, "other_reactions": [{"equation": "O–H* + MoOCl₄ → O–MoCl₄(OH)*", "doubts": ["Some of these results are doubtful; see the notes after them."], "r²SCAN+rVV10": {"reaction_energy_eV": -0.13}, "notes_on_the_results": {"doubts": ["At 400 °C its product mostly falls back.", "Its product is only a shoulder just past the saddle, and no settled form of it was found."]}}]}}, "inhibitor_on_the_clean_surfaces": {"TiN(100)": {"cell": "1.16 nm², 104 atoms before the gas, 3×3 k-points and 540 eV", "whole_molecule": {"held_by": "1 bond between its O and the face's Ti and 1 hydrogen bond between its H and the face's N", "shortest_distances_Å": {"its O to the face's Ti": 2.28, "its H to the face's N": 2.18}, "bader_charge_of_the_bound_molecule_e": -0.03, "binding_energy_eV": {"r²SCAN+rVV10": -0.9, "rev-vdW-DF2": -0.77, "optB88-vdW": -0.86, "spread": "0.13 eV (14%)"}, "vibrations": "calculated", "desorption": {"log10_prefactor_per_second_at_400_C": 16.4, "log10_rate_constant_per_second": {"r²SCAN+rVV10": [9.0, 10.7, 11.7], "rev-vdW-DF2": [10.2, 11.6, 12.5], "optB88-vdW": [9.4, 11.0, 11.9], "spread": [1.2, 0.9, 0.8]}}}, "fastest_reaction_by_r²SCAN+rVV10_at_400_C": {"equation": "EtOH → OEt* + H*, by O–H scission, with the H going to the face's N", "doubts": ["Some of these results are doubtful; see the notes after them."], "sort": "scission of its O–H bond at the face's N", "lengths_at_its_top_Å": {"O–H, parting": 1.27, "H–N, forming": 1.26}, "bader_charge_of_the_gas's_atoms_at_its_end_e": -0.27, "barrier_eV": {"r²SCAN+rVV10": 0.35, "rev-vdW-DF2": 0.37, "optB88-vdW": 0.4, "spread": "0.05 eV (14%)"}, "vibrations": "calculated", "log10_prefactor_per_second_at_400_C": 12.7, "notes_on_the_results": {"doubts": ["By r²SCAN+rVV10 at 400 °C its H could return within a second, so its rate holds only if that H is carried off."]}}, "other_reactions": [{"equation": "EtOH → C₂H₅O* + H*, by C–H scission, with the H going to the face's N", "notes_on_the_results": {"doubts": ["At 400 °C its product mostly falls back."]}}, {"equation": "EtOH → C₂H₅O* + H*, by C–H scission, on the face's metal atoms"}]}, "SiO₂": {"cell": "1.45 nm², 101 atoms before the gas, 1×1 k-points and 540 eV", "whole_molecule": {"held_by": "1 hydrogen bond between its O and the face's H and 1 hydrogen bond between its H and the face's O", "shortest_distances_Å": {"its O to the face's H": 1.59, "its H to the face's O": 1.91}, "bader_charge_of_the_bound_molecule_e": 0.04, "binding_energy_eV": {"r²SCAN+rVV10": -1.0, "rev-vdW-DF2": -0.98, "optB88-vdW": -1.11, "HSE06-D3(BJ)": -1.01, "ωB97M-V": -0.96, "spread": "0.15 eV (15%)"}, "vibrations": "calculated", "desorption": {"log10_prefactor_per_second_at_400_C": 16.8, "log10_rate_constant_per_second": {"r²SCAN+rVV10": [8.3, 10.2, 11.4], "rev-vdW-DF2": [8.5, 10.4, 11.5], "optB88-vdW": [7.3, 9.4, 10.7], "HSE06-D3(BJ)": [8.2, 10.1, 11.3], "ωB97M-V": [8.7, 10.5, 11.6], "spread": [1.4, 1.1, 0.9]}}}, "fastest_reaction_by_r²SCAN+rVV10_at_400_C": {"equation": "OH* + EtOH → OEt* + H₂O", "doubts": ["Some of these results are doubtful; see the notes after them."], "sort": "condensation of its O–H with the face's O–H group", "lengths_at_its_top_Å": {"O–H, parting": 1.16, "Si–O, forming": 1.79, "H–O, forming": 1.18}, "barrier_eV": {"r²SCAN+rVV10": 1.32, "rev-vdW-DF2": 1.33, "optB88-vdW": 1.42, "HSE06-D3(BJ)": 1.5, "ωB97M-V": 1.47, "spread": "0.18 eV (14%)"}, "reaction_energy_with_the_by_product_in_the_gas_eV": {"r²SCAN+rVV10": -0.16, "rev-vdW-DF2": -0.16, "optB88-vdW": -0.21, "HSE06-D3(BJ)": -0.16, "ωB97M-V": -0.19, "spread": "0.05 eV (31%)"}, "desorption_barrier_of_the_by_product_eV": "The products lie under 0.1 eV higher apart than where the path ended, which may be a strained state.", "vibrations": "calculated", "log10_prefactor_per_second_at_400_C": 11.5, "notes_on_the_results": {"doubts": ["A stretch of its way has no located saddle, and a higher one may lie there.", "One of its bonds parts where no saddle was located, so its saddle is that of another stage."]}}, "other_reactions": [{"equation": "EtOH → OEt* + H*, by O–H scission, opening one of the face's Si–O bonds", "notes_on_the_results": {"doubts": ["At 400 °C its product mostly falls back.", "A path with a saddle 0.37 eV lower was passed over, for its poorer product or its other stages."]}}]}}, "inhibitor_layers": {"TiN(100)": {"form": "a layer of C₂H₅O from EtOH, held by O–Ti bonds (EtOH → C₂H₅O* + ½ H₂)", "molecules_in_the_cell": 12, "molecules_per_nm2": 6.7, "bonds_to_the_face": {"O–Ti": {"for_each_molecule": 1.0, "mean_Å": 1.82}}, "share_of_the_face_hidden_from_above": 0.98, "widest_opening_from_above_Å": 0.5, "widest_opening_with_one_missing_Å": 2.6, "energy_of_adding_the_first_eV": {"r²SCAN+rVV10": -1.43, "rev-vdW-DF2": -1.22, "optB88-vdW": -1.38, "spread": "0.21 eV (15%)"}, "loss_by_heat": {"equation": "C₂H₅O* → C₂H₅* + O*", "doubts": ["Some of these results are doubtful; see the notes after them."], "top_eV": {"r²SCAN+rVV10": 1.98, "rev-vdW-DF2": 2.0, "optB88-vdW": 1.9, "spread": "0.10 eV (5%)"}, "reaction_energy_eV": {"r²SCAN+rVV10": 0.72, "rev-vdW-DF2": 0.97, "optB88-vdW": 0.84, "spread": "0.25 eV (35%)"}, "vibrations": "calculated and estimated", "log10_rate_of_crossing_its_top_per_molecule_per_second": {"r²SCAN+rVV10": [-0.5, 2.1], "rev-vdW-DF2": [-4.8, -0.7, 2.0], "optB88-vdW": [-3.9, 0.1, 2.6]}, "notes_on_the_results": {"doubts": ["By r²SCAN+rVV10 at 400 °C its product mostly falls back, so its rate of crossing is an upper limit on its decomposing by this path.", "In C₂H₅O* → C₂H₅* + O* nothing was followed to the gas. Its products lie where the path ended, which may be far above their lowest places. So the molecule may decompose nearly as fast as it crosses that top."]}}, "loss_by_H₂": {"equation": "C₂H₅O* + H₂ → EtOH + H*", "top_eV": {"r²SCAN+rVV10": 0.44, "rev-vdW-DF2": 0.51, "optB88-vdW": 0.56, "spread": "0.12 eV (27%)"}, "note": "In r²SCAN+rVV10 its top is crossed far faster than this, and the rate is set by the escape of what leaves.", "reaction_energy_with_the_by_product_adsorbed_eV": {"r²SCAN+rVV10": 0.4, "rev-vdW-DF2": 0.48, "optB88-vdW": 0.53, "spread": "0.13 eV (32%)"}, "reaction_energy_with_the_by_product_in_the_gas_eV": {"r²SCAN+rVV10": 2.13, "rev-vdW-DF2": 2.01, "optB88-vdW": 2.23, "spread": "0.22 eV (10%)"}, "vibrations": "calculated", "log10_rate_per_molecule_per_second": {"rev-vdW-DF2": [-11.3, -6.9], "optB88-vdW": [-13.4, -8.6]}}}, "SiO₂": {"form": "a layer of C₂H₅O from EtOH, held by O–Si bonds, in place of some of the face's OH (EtOH + OH* → C₂H₅O* + H₂O)", "molecules_in_the_cell": 5, "molecules_per_nm2": 3.4, "height_Å": 2.1, "bonds_to_the_face": {"O–Si": {"for_each_molecule": 1.0, "mean_Å": 1.61}}, "hydrogen_bonds": {"the face's O–H to its O": {"for_each_molecule": 0.2, "mean_Å": 2.04}}, "share_of_the_face_hidden_from_above": 0.62, "widest_opening_with_one_missing_Å": 4.8, "face's_protons_left_in_the_cell": {"O–H": 1}, "energy_of_adding_the_first_eV": {"r²SCAN+rVV10": -0.2, "rev-vdW-DF2": -0.21, "optB88-vdW": -0.29, "HSE06-D3(BJ)": -0.23, "ωB97M-V": -0.24, "spread": "0.09 eV (45%)"}, "loss_by_heat": {"equation": "C₂H₅O* + H* → EtOH", "doubts": ["Some of these results are doubtful; see the notes after them."], "top_eV": {"rev-vdW-DF2": 1.51, "optB88-vdW": 1.58, "HSE06-D3(BJ)": 1.62, "ωB97M-V": 1.69}, "reaction_energy_with_the_by_product_in_the_gas_eV": {"r²SCAN+rVV10": 2.22, "rev-vdW-DF2": 2.04, "optB88-vdW": 2.22, "HSE06-D3(BJ)": 2.13, "ωB97M-V": 2.23, "spread": "0.19 eV (9%)"}, "vibrations": "calculated", "log10_rate_per_molecule_per_second": {"r²SCAN+rVV10": [-3.4, 0.7, 3.0], "rev-vdW-DF2": [-1.8, 1.7, 3.7], "optB88-vdW": [-3.4, 0.9, 3.3], "HSE06-D3(BJ)": [-2.7, 0.9, 3.1], "ωB97M-V": [-3.6, 0.3, 2.6], "spread": [1.8, 1.4, 1.1]}, "notes_on_the_results": {"doubts": ["Another proposed path, which might be lower, came to nothing in DFT.", "The step C₂H₅O* + H* → EtOH uses up a cell's 1 remaining acidic H, so by itself it can take at most 1 of its 5 molecules, and only thins the layer."]}}, "loss_by_H₂": {"equation": "C₂H₅O* + H₂ → EtOH + H*", "doubts": ["Some of these results are doubtful; see the notes after them."], "top_eV": {"r²SCAN+rVV10": 2.14, "rev-vdW-DF2": 2.09, "optB88-vdW": 2.14, "HSE06-D3(BJ)": 2.12, "ωB97M-V": 2.24, "spread": "0.15 eV (7%)"}, "reaction_energy_with_the_by_product_in_the_gas_eV": {"r²SCAN+rVV10": 1.33, "rev-vdW-DF2": 1.22, "optB88-vdW": 1.37, "HSE06-D3(BJ)": 1.21, "ωB97M-V": 1.31, "spread": "0.16 eV (12%)"}, "vibrations": "calculated", "log10_rate_per_molecule_per_second": {"r²SCAN+rVV10": [-17.4, -12.7, -9.7], "rev-vdW-DF2": [-16.9, -12.3, -9.4], "optB88-vdW": [-17.4, -12.7, -9.7], "HSE06-D3(BJ)": [-17.2, -12.5, -9.5], "ωB97M-V": [-18.4, -13.4, -10.3], "spread": [1.5, 1.1, 0.9]}, "notes_on_the_results": {"doubts": ["One of its bonds parts where no saddle was located, so its saddle is that of another stage."]}}, "notes_on_the_results": {"doubts": ["By r²SCAN+rVV10 this form wouldn't be taken up in 100 s at 100 Pa and then stay for a second, between 100 and 300 °C, so the layer may not form."]}}}, "precursor_on_a_full_layer": {"TiN(100)": {"note": "These take the layer as given, though r²SCAN+rVV10 doesn't show it to stay at 550 °C.", "cell": "1.78 nm², with 256 atoms in the slab and its layer, 2×2 k-points and a cutoff of 540 eV", "doubts": ["Some of these results are doubtful; see the notes after them."], "whole_molecule": {"held_by": "the charge that it has traded with the surface, with no bond or hydrogen bond, going by distances", "shortest_distances_Å": {"its O to an inhibitor's H": 2.19}, "height_of_its_Mo_above_the_undisturbed_layer's_highest_heavy_atom_Å": 2.6, "bader_charge_of_the_bound_molecule_e": -0.84, "binding_energy_eV": {"r²SCAN+rVV10": -1.78, "rev-vdW-DF2": -1.41, "optB88-vdW": -1.68, "spread": "0.37 eV (21%)"}, "vibrations": "estimated", "desorption": {"log10_prefactor_per_second_at_400_C": 16.6, "log10_rate_constant_per_second": {"r²SCAN+rVV10": [0.8, 4.4, 6.6], "rev-vdW-DF2": [4.4, 7.1, 8.8], "optB88-vdW": [1.7, 5.1, 7.2], "spread": [3.6, 2.7, 2.2]}}}, "fastest_reaction_by_r²SCAN+rVV10_at_400_C": {"equation": "MoOCl₄ → MoOCl₃* + Cl*", "doubts": ["Some of these results are doubtful; see the notes after them."], "sort": "scission of its Mo–Cl bond", "lengths_at_its_top_Å": {"Mo–Cl, parting": 3.06}, "barrier_eV": {"r²SCAN+rVV10": 0.66, "rev-vdW-DF2": 0.91, "optB88-vdW": 0.86, "spread": "0.25 eV (38%)"}, "top_eV": {"r²SCAN+rVV10": -1.12, "rev-vdW-DF2": -0.5, "optB88-vdW": -0.82, "spread": "0.62 eV (55%)"}, "reaction_energy_eV": {"r²SCAN+rVV10": -1.7, "rev-vdW-DF2": -1.14, "optB88-vdW": -1.47, "spread": "0.56 eV (33%)"}, "vibrations": "from the clean face and estimated", "log10_prefactor_per_second_at_400_C": 10.9, "notes_on_the_results": {"doubts": ["By r²SCAN+rVV10 at 400 °C its product mostly falls back, so its rate rests on the assumed further step, and would be higher if that is quicker.", "Its product has a MoOCl₃ with no bond to the face or the layer. Whether that would stay wasn't calculated."]}}, "note_on_the_rates": "They take the molecule to wait as the bound ion, whose coverage isn't known. An empty site's rate, which is an upper limit, has a log10 of -2.6 at 400 °C in r²SCAN+rVV10.", "log10_rate_of_the_fastest_reaction_per_site_per_second": {"r²SCAN+rVV10": [-2.5, -2.8, -3.1], "rev-vdW-DF2": [-6.8, -7.8], "optB88-vdW": [-3.8, -4.3, -5.8]}, "notes_on_the_results": {"doubts": ["The bound precursor is partly or wholly an ion, with no bond to the face or the layer. Such ions repel, so this binding holds only for about one to a cell, and doesn't show that they would fill the sites. No hybrid checked that transfer of charge, which semilocal functionals tend to overstate."]}}, "SiO₂": {"note": "These take the layer as given, though r²SCAN+rVV10 doesn't show it to stay at 250 or 400 or 550 °C.", "cell": "1.45 nm², with 131 atoms in the slab and its layer, 1×1 k-points and a cutoff of 540 eV", "not_searched": ["The clean face's reaction O–H* + MoOCl₄ → O–MoCl₄(OH)* wasn't searched here."], "whole_molecule": {"held_by": "no bond or hydrogen bond, going by distances", "shortest_distances_Å": {"its Cl to the face's O": 3.08}, "height_of_its_Mo_above_the_undisturbed_layer's_highest_heavy_atom_Å": 0.2, "bader_charge_of_the_bound_molecule_e": -0.01, "binding_energy_eV": {"r²SCAN+rVV10": -0.65, "rev-vdW-DF2": -0.58, "optB88-vdW": -0.86, "HSE06-D3(BJ)": -0.79, "spread": "0.28 eV (43%)"}, "vibrations": "estimated", "desorption": {"log10_prefactor_per_second_at_400_C": 16.6, "log10_rate_constant_per_second": {"r²SCAN+rVV10": [11.7, 12.8, "at once"], "rev-vdW-DF2": [12.3, "at once", "at once"], "optB88-vdW": [9.7, 11.2, 12.2], "HSE06-D3(BJ)": [10.3, 11.8, 12.6], "spread": [2.6, null, null]}}}, "fastest_reaction_by_r²SCAN+rVV10_at_400_C": {"equation": "[C₂H₅O]* + MoOCl₄ → Cl* + [C₂H₅O]MoOCl₃, where the inhibitor's group is in square brackets", "doubts": ["Some of these results are doubtful; see the notes after them."], "sort": "an attack at the O that anchors the inhibitor, with a ligand going to the face's Si", "lengths_at_its_top_Å": {"Mo–Cl, parting": 2.67, "O–Si, parting": 2.32, "Mo–O, forming": 1.95, "Cl–Si, forming": 2.2}, "barrier_eV": {"r²SCAN+rVV10": 1.14, "rev-vdW-DF2": 1.13, "optB88-vdW": 1.15, "HSE06-D3(BJ)": 1.28, "spread": "0.15 eV (13%)"}, "top_eV": {"r²SCAN+rVV10": 0.5, "rev-vdW-DF2": 0.55, "optB88-vdW": 0.3, "HSE06-D3(BJ)": 0.49, "spread": "0.25 eV (50%)"}, "reaction_energy_with_the_by_product_in_the_gas_eV": {"r²SCAN+rVV10": 0.06, "rev-vdW-DF2": 0.03, "optB88-vdW": 0.11, "HSE06-D3(BJ)": 0.04, "spread": "0.08 eV"}, "desorption_barrier_of_the_by_product_eV": {"r²SCAN+rVV10": 0.5, "rev-vdW-DF2": 0.4, "optB88-vdW": 0.72, "HSE06-D3(BJ)": 0.58, "spread": "0.32 eV (64%)"}, "vibrations": "estimated", "log10_prefactor_per_second_at_400_C": 12.4, "notes_on_the_results": {"doubts": ["Its saddle is so flat that the precursor's and the reacting atoms' vibrations show no unstable mode, so it may be only a shoulder."]}}, "log10_rate_of_the_fastest_reaction_per_site_per_second": {"r²SCAN+rVV10": [-6.2, -4.0], "rev-vdW-DF2": [-6.7, -4.4], "optB88-vdW": [-4.3, -3.4, -2.8], "HSE06-D3(BJ)": [-6.1, -4.8, -4.0]}, "other_reactions": [{"equation": "O–H* + MoOCl₄ → O–MoOCl₃* + HCl", "r²SCAN+rVV10": {"reaction_energy_with_the_by_product_in_the_gas_eV": 0.29}}]}}, "precursor_on_a_layer_with_one_molecule_missing": {"TiN(100)": {"note": "These take the layer as given, though r²SCAN+rVV10 doesn't show it to stay at 550 °C.", "cell": "1.78 nm², with 248 atoms in the slab and its layer, 2×2 k-points and a cutoff of 540 eV", "not_searched": ["The products of scission of its Mo–Cl bond didn't keep their bonds as DFT relaxed them."], "whole_molecule": {"held_by": "bonding of its O to the face's Ti, bonding of its Cl to the face's Ti and bonding of its Mo to an inhibitor's O", "shortest_distances_Å": {"its Cl to the face's Ti": 2.39, "its O to the face's Ti": 1.74}, "height_of_its_Mo_above_the_undisturbed_layer's_highest_heavy_atom_Å": -1.2, "bader_charge_of_the_bound_molecule_e": -1.43, "binding_energy_eV": {"r²SCAN+rVV10": -3.2, "rev-vdW-DF2": -2.04, "optB88-vdW": -2.47, "spread": "1.16 eV (36%)"}, "vibrations": "estimated", "desorption": {"log10_prefactor_per_second_at_400_C": 18.9, "log10_rate_constant_per_second": {"r²SCAN+rVV10": [-11.2, -4.4, -0.2], "rev-vdW-DF2": [0.0, 6.9], "optB88-vdW": [1.0]}}}, "fastest_reaction_by_r²SCAN+rVV10_at_400_C": {"equation": "[C₂H₅O]* + MoOCl₄ → Cl* + [C₂H₅O]MoOCl₃, where the inhibitor's group is in square brackets", "doubts": ["Some of these results are doubtful; see the notes after them."], "sort": "an attack at the O that anchors the inhibitor, with a ligand going to the face's Ti", "reaction_energy_with_the_by_product_in_the_gas_eV": {"r²SCAN+rVV10": -0.48, "rev-vdW-DF2": -0.49, "optB88-vdW": -0.41, "spread": "0.08 eV (17%)"}, "vibrations": "estimated", "notes_on_the_results": {"doubts": ["Its energy rises all the way to its products, with no transition state.", "The surface without what leaves was built afresh from the undisturbed layer, which gave a lower form than the search's own. No path to that form was searched.", "In that form its ligand is on a like atom near the one that its path reached."]}}, "log10_rate_of_the_fastest_reaction_per_site_per_second": {"r²SCAN+rVV10": [-5.2, 0.5, 3.8], "rev-vdW-DF2": [4.1, 4.1], "optB88-vdW": [1.1, 4.1, 4.1]}}, "SiO₂": {"note": "These take the layer as given, though r²SCAN+rVV10 doesn't show it to stay at 250 or 400 or 550 °C.", "cell": "1.45 nm², with 125 atoms in the slab and its layer, 1×1 k-points and a cutoff of 540 eV", "not_searched": ["The clean face's reaction O–H* + MoOCl₄ → O–MoCl₄(OH)* wasn't searched here."], "whole_molecule": {"held_by": "bonding of its Mo to the face's O", "shortest_distances_Å": {"its Mo to the face's O": 2.44}, "height_of_its_Mo_above_the_undisturbed_layer's_highest_heavy_atom_Å": 1.7, "bader_charge_of_the_bound_molecule_e": -0.05, "binding_energy_eV": {"r²SCAN+rVV10": -1.0, "rev-vdW-DF2": -0.86, "optB88-vdW": -1.08, "HSE06-D3(BJ)": -1.05, "ωB97M-V": -1.05, "spread": "0.22 eV (22%)"}, "vibrations": "estimated", "desorption": {"log10_prefactor_per_second_at_400_C": 18.2, "log10_rate_constant_per_second": {"r²SCAN+rVV10": [8.4, 10.6, 12.0], "rev-vdW-DF2": [9.8, 11.7, 12.9], "optB88-vdW": [7.7, 10.0, 11.5], "HSE06-D3(BJ)": [8.0, 10.3, 11.7], "ωB97M-V": [7.9, 10.2, 11.7], "spread": [2.1, 1.7, 1.4]}}}, "log10_rate_of_the_fastest_reaction_per_site_per_second": {"r²SCAN+rVV10": [0.9, 0.5, 0.2], "rev-vdW-DF2": [-0.1, -0.3, -0.4], "optB88-vdW": [1.5, 0.9, 0.5], "HSE06-D3(BJ)": [1.0, 0.5, 0.2], "ωB97M-V": [-0.4, -0.6, -0.6], "spread": [1.9, 1.5, 1.1]}, "other_reactions": [{"equation": "[C₂H₅O]* + MoOCl₄ → Cl* + [C₂H₅O]MoOCl₃, where the inhibitor's group is in square brackets", "doubts": ["Some of these results are doubtful; see the notes after them."], "r²SCAN+rVV10": {"reaction_energy_with_the_by_product_in_the_gas_eV": -0.04}, "notes_on_the_results": {"doubts": ["The surface without what leaves was built afresh from the undisturbed layer, which gave a lower form than the search's own. No path to that form was searched."]}}]}}, "comparison": {"about": "These are calculated steps on ideal slabs, and no forecast of whether or where a film grows, even where the methods agree. A rule that we built on such steps called 22 of 50 published cases of selective deposition rightly (44%), where always saying “no selectivity” gets 25. What follows comes from the same states as the rates above. The precursor's uptake is how often an empty site gains it for at least a second. Where the bound molecule stays that long, every collision is assumed to count, less any that a calculated saddle before that state turns back. Otherwise it's the collisions times the chance of its likeliest reaction that leaves its central atom there. It has a range where a product can fall back or carry that atom off, or where the whole molecule, if it ignored its neighbours, would fill most sites but leaves within a second, as the further step that uses that state up takes a second or no time. Where r²SCAN+rVV10 has a by-product leave within that second, its calculated exit is the further step, and gives no range. By our own criterion the inhibitor stays where a lone molecule takes the layer's form within 100 s at 100 Pa, and then can't return to the gas within a second. A form that loses an H to a metal, or an acidic one to a bare metallic nitride's N or a metal's adsorbed O (whose hop to the metal is assumed), stays instead unless it's over 0.2 eV uphill in free energy, with that H adsorbed or gone as H₂ at 0.1 Pa, and always where we lack the H's energy. The layer is then taken to be complete, unless heat removes one of its molecules, or takes one over the top of a scission on a metal (other than a β hydrogen's), within a second, which may only thin it, and the precursor then has no rate. Nor has it where a form that wouldn't last crosses such a top, or loses one of two fragments other than H, sooner than it returns to the gas. Otherwise, where no form stays the surface is taken to be clean, though a few molecules may still break there, and where only another form does, whose layer wasn't calculated, the precursor has no rate. A layer is full by our own cut-off on what a further molecule gains, and a missing molecule's site is as it was before the inhibitor came. Further bonds, cross-links and reactions of a molecule's leftover ligands are left out, and only a few sorts of loss were searched. A form that has given off a by-product is assumed not to return, though on a hydroxylated oxide it might, by taking a neighbouring OH's proton.", "the_inhibitor's_fate": {"TiN(100)": {"r²SCAN+rVV10": ["stays", "stays", "thins or decomposes"], "rev-vdW-DF2": ["stays", "stays", "thins or decomposes"], "optB88-vdW": ["stays", "thins or decomposes", "thins or decomposes"]}, "SiO₂": {"r²SCAN+rVV10": ["reacts too slowly to stay", "is thinned by heat", "is thinned by heat"], "rev-vdW-DF2": ["reacts too slowly to stay", "reacts too slowly to stay", "is thinned by heat"], "optB88-vdW": ["reacts too slowly to stay", "is thinned by heat", "is thinned by heat"], "HSE06-D3(BJ)": ["reacts too slowly to stay", "reacts too slowly to stay", "reacts too slowly to stay"], "ωB97M-V": ["reacts too slowly to stay", "reacts too slowly to stay", "reacts too slowly to stay"]}}, "log10_of_the_precursor's_uptake_on_TiN(100)_over_that_on_SiO₂": {"without the inhibitor": {"r²SCAN+rVV10": [2.7, 3.1, 3.3], "rev-vdW-DF2": [3.6, 3.8, 3.8], "optB88-vdW": [2.4, 2.8, 3.0], "spread": [1.2, 1.0, 0.8]}}, "at_400_C": {"the inhibitor": "By r²SCAN+rVV10, on TiN(100) the inhibitor stays, and on SiO₂ it is thinned by heat. On TiN(100) the layer's form lasts only if the H that it loses is carried off. On TiN(100) heat breaks up a better-held molecule of the layer in very roughly 10^1 s (C₂H₅O* → C₂H₅* + O*, +0.7 eV), though its fragments may rejoin. What that leaves can differ from the calculated gap. On SiO₂ heat removes a better-held molecule of the layer in very roughly 10^-1 s (C₂H₅O* + H* → EtOH, +2.2 eV), but that uses up the acidic H, and so only thins it. What that leaves can differ from the calculated gap. By optB88-vdW, on TiN(100) it thins or decomposes. By rev-vdW-DF2, HSE06-D3(BJ) and ωB97M-V, on SiO₂ it reacts too slowly to stay.", "without the inhibitor": "By r²SCAN+rVV10, on TiN(100) the precursor binds by 6.1 eV and stays, and is assumed to be taken up at every collision, which is an upper limit, as any barrier on its way in is left out. On TiN(100) its bound state already has a bond far longer than in the gas, and so is partly reacted. On SiO₂ the precursor is taken up by reacting (O–H* + MoOCl₄ → O–MoOCl₃* + HCl), at about 10^1 s⁻¹. On SiO₂ that reaction may have an easier way than the one that is given, so the rate may be too low. Its calculated uptake is at least tenfold faster on TiN(100) by all 3 methods. It's over 1 s⁻¹ on both by all 3 methods."}}, "run_times": {"about": "Measured hours of all the calculations that this pair draws on, most of which other records share. A card is a GPU.", "programs": ["dft", "dft", "PET-MAD-S 1.6.0", "dft-python", "simple-dftd3 1.7"], "r²SCAN+rVV10": {"core_hours": 2637.85}, "rev-vdW-DF2": {"core_hours": 211.54}, "optB88-vdW": {"core_hours": 301.64}, "HSE06-D3(BJ)": {"core_hours": 15.63, "card_hours": 0.15}, "ωB97M-V": {"core_hours": 25.86, "card_hours": 0.29}, "searches, and other runs": {"core_hours": 1039.02, "card_hours": 0.3}}}